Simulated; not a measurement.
{"formula": "BaPd2GaSb", "space_group": "P4/nmm", "property": "orbital make-up of the electronic states", "method": {"name": "r²SCAN, with Löwdin's projections of the states", "program": "our DFT code", "known_error": "In our tests on 61 crystals, our DFT code and VASP agreed within 0.05 eV on a centre and 1 point on a share nine times in ten, but another choice of orbitals often changes a share by 10 to 60% of itself, and typically moves a centre by 0.1 eV, or by 0.3 for an early metal's d and 0.7 for a metal's p."}, "notes": ["Our DFT code projects the states on free atoms' orbitals, made orthogonal by Löwdin's method, and our own script averages over energy, so counts and shares are approximate.", "A shell's centre is the mean energy of the middle 80% of its filled states, over all its element's atoms, and its marks are the means around their 10% and 90% points. Its count includes its share of the bonds, so a formally empty shell has one too.", "Energies are from the Fermi level, and states are counted down to −12 eV, or −17 for Ba 5p, Ga 4s, Ga 4p, Sb 5s and Sb 5p. A shell may have gaps between its marks, so its centre is a mean and needn't be a level. Weight in a distant band can pull a mark far out, and the centre too.", "Densities of states are of both spins, and are converged to about 5%, except beside narrow peaks and in dips. Those at the Fermi level are averaged over about 0.1 eV, so beside a steep edge they take in its tail.", "The rest of the states lies in shells that aren't named, such as most elements' outer s, or in no orbital, as between the atoms. Most metals' empty p shells aren't projected on, so their neighbours' counts and shares take in part of that weight.", "The empty d shell of Ba is projected on for the shares, and not for the counts.", "The d shell of Ba is wide enough to take in part of the neighbours' states, so its weight at the Fermi level can be too high.", "These states are calculated without spin–orbit coupling, which would split Ba 5p and Sb 5p."], "values": {"filled_shells": {"Ba 5p": {"electrons_per_atom": 6.0, "centre_eV": -13.31, "lower_mark_eV": -13.5, "upper_mark_eV": -12.2}, "Pd 4d": {"electrons_per_atom": 9.4, "centre_eV": -3.08, "lower_mark_eV": -4.3, "upper_mark_eV": -1.7}, "Ga 4s": {"electrons_per_atom": 1.4, "centre_eV": -6.24, "lower_mark_eV": -8.0, "upper_mark_eV": -1.7}, "Ga 4p": {"electrons_per_atom": 2.1, "centre_eV": -2.69, "lower_mark_eV": null, "upper_mark_eV": -0.3}, "Sb 5s": {"electrons_per_atom": 1.7, "centre_eV": -9.48, "lower_mark_eV": -10.3, "upper_mark_eV": -4.7}, "Sb 5p": {"electrons_per_atom": 3.8, "centre_eV": -2.88, "lower_mark_eV": -4.7, "upper_mark_eV": -0.4}}, "states_at_the_fermi_level_per_eV_per_atom": 0.56, "mean_states_per_eV_per_atom_in_ranges_from_the_fermi_level": {"−1.5 to 0 eV": 0.56, "−0.3 to 0 eV": 0.68, "0 to 0.3 eV": 0.5, "0 to 1.5 eV": 0.42}, "shares_at_the_fermi_level_percent": {"Sb 5p": 26, "Pd 4d": 25, "Ba 5d": 21, "Ga 4p": 19, "Sb 5s": 2, "Ga 4s": 2, "the rest": 6}, "states_at_the_fermi_level_per_eV_per_atom_of_its_element": {"Ba 5d": 0.58, "Pd 4d": 0.35, "Ga 4s": 0.042, "Ga 4p": 0.55, "Sb 5s": 0.043, "Sb 5p": 0.74}}, "structure": {"origin_choice": 2, "cell": {"a": 4.703, "c": 10.373}, "sites": [["Ba", "2c", 0.25, 0.25, 0.2489], ["Pd", "2a", 0.75, 0.25, 0], ["Pd", "2c", 0.25, 0.25, 0.6003], ["Ga", "2b", 0.75, 0.25, 0.5], ["Sb", "2c", 0.25, 0.25, 0.8671]], "relaxed_in": "r²SCAN", "starting_structure": "a calculated one from the Open Quantum Materials Database"}, "ground_state": {"method": "r²SCAN", "program": "our DFT code", "energy_above_hull_meV_per_atom": 90, "magnetic_order": "none"}, "notes_on_the_results": {"notes": ["Part of Ga 4p lies far down, among the s bands, which pull its lower mark down to −7.1 eV, so that isn't given as a value.", "Within 1.5 eV of the Fermi level the density of states, per eV and atom and averaged over about 0.1 eV, is highest (0.72) at −0.15 eV. It stays above half of that from −1.28 to +1.18 eV. Within 1.5 eV of the Fermi level it is lowest (0.27) at the lower end of that range."]}, "run_times": {"this_property": ["Our DFT code, r²SCAN single point with density of states, 2 runs (10 atoms, 256 k-points, 1,372-point k-mesh for the density of states): 24 s each on 16 vCPUs.", "Of these, the runs added for the analysis of the shells (methods run: r²SCAN) used 6.4 vCPU-minutes.", "Of these, the runs added for the analysis of the Fermi level (methods run: r²SCAN) used 6.4 vCPU-minutes.", "A calculation may also rest on runs that weren't added for it."]}}